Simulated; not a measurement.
{"formula": "RbCeSi2O6", "space_group": "C2/c", "property": "magnetic ground state among collinear orders", "method": {"name": "r²SCAN+U (U = 1 eV on Ce)", "program": "dft", "known_error": "On oxides and halides of Ce and uranium we have tested it on only two measured magnets, which are too few to give its error."}, "notes": ["The moments are spins alone, and a site's is that within a sphere whose radius is about 0.4 of its atom's shortest bond.", "The electrons with a U may settle in several states, and this is the lowest that a search found in this cell. The moment on Ce is the spin alone, without the orbital moment, which opposes the spin and is usually larger.", "In our tests on UO₂, CeO₂ and CeF₃, the gap in r²SCAN+U was about 1 to 3 eV too narrow (against the measured gaps in Chen and Kaltsoyannis, J. Phys. Chem. C 126, 11426, 2022; Lukens et al., Chemical Science, 2023; and Itoh et al., Journal of Luminescence, 2009)."], "caution": "Some of these results are doubtful; see the notes after them.", "structure": {"cell": {"a": 10.494, "b": 10.412, "c": 5.364, "beta": 99.14}, "sites": [["Rb", "4e", 0, 0.1707, 0.25], ["Ce", "4e", 0, 0.6234, 0.25], ["Si", "8f", 0.2223, 0.0804, 0.7875], ["O", "8f", 0.1213, 0.4248, 0.161], ["O", "8f", 0.1523, 0.2169, 0.7442], ["O", "8f", 0.1721, 0.0081, 0.0314]], "relaxed_in": "r²SCAN+U (U = 1 eV on Ce)", "starting_structure": "a calculated one from the Alexandria database"}, "values": {"magnetic_order": "ferromagnetic", "kind_of_order_is_decided_in_this_method": false, "net_moment_μB_per_formula_unit": 1.0, "magnetisation_T": 0.081, "site_moments_μB": {"Ce": 0.94}, "list_of_orders": [{"order": "spins opposed in none of the Ce–Ce pairs at 3.71 Å and half at 6.10 Å", "energy_meV_per_magnetic_atom": 0.0}, {"order": "parallel spins", "energy_meV_per_magnetic_atom": 0}, {"order": "spins opposed in none of the Ce–Ce pairs at 3.71 Å and all at 6.10 Å", "energy_meV_per_magnetic_atom": 0.0}, {"order": "spins opposed in half of the Ce–Ce pairs at 3.71 Å and none at 6.10 Å", "energy_meV_per_magnetic_atom": 0.1}, {"order": "spins opposed in all of the Ce–Ce pairs at 3.71 Å and half at 6.10 Å", "energy_meV_per_magnetic_atom": 0.3}]}, "ground_state": {"method": "r²SCAN+U", "program": "dft", "energy_above_hull_meV_per_atom": 41}, "notes_on_the_results": {"notes": ["By their coarse meshes of k-points, the list's energies can be several meV off.", "The lowest orders that were compared lie within 1 meV per magnetic atom of each other, so in this method the crystal would order only below about 10 K, if at all, unless other pairs of spins couple more strongly.", "The magnetic order is undecided, since the lowest states are too close to rank with confidence. One of them has opposed spins and no net moment, and the values are for another.", "This is the lowest state found from 11 collinear starts. The list's distances and energies, per Ce, are from rougher runs with fewer k-points, on the structure relaxed from parallel spins. With the full k-points, and relaxed only where that promised a gain, the best other state (spins opposed in none of the pairs at 3.71 Å and all at 6.10 Å) lies within 0.1 meV per Ce of it. In the rougher runs, an opposed order at +0.3 meV per Ce has a gap in r²SCAN+U that is 0.10 eV wider than parallel spins'. The list leaves out further states, from +0.1 up."]}}